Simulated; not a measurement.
{"formula": "MnSe2", "space_group": "Pa-3", "property": "relaxed structure and ground state", "method": {"name": "BEEF-vdW", "program": "VASP 6.6.1", "in_general": "The crystal is relaxed with density functional theory in VASP, a plane-wave PAW code, using BEEF-vdW, a nonlocal van der Waals functional that was trained on molecules, solids and surfaces, with spin. DFT starts from a learned potential's guess (PET-MAD or PET-OMat) where that lies near the starting structure, and from the starting structure too where the guess goes far. A few collinear magnetic orders are tried wherever a moment survives, and the relaxation keeps the starting symmetry unless such an order lowers it. All this is at 0 K, for perfectly ordered crystals, without zero-point energy, spin–orbit coupling or a Hubbard U. VASP gives the energies, forces and stresses, and our own optimiser moves the atoms and the cell, with the stress corrected for the finite cutoff."}, "values": {"volume_Å3_per_atom": 22.6, "density_g_per_cm3": 5.21, "formation_energy_eV_per_atom": -0.391, "band_gap_eV": 0.44, "least_direct_gap_eV": 0.67, "magnetic_order": "antiferromagnetic", "net_spin_moment_μB_per_formula_unit": 0.0, "largest_atomic_spin_moment_μB": 4.24}, "structure": {"cell": {"a": 6.473}, "sites": [["Mn", "4a", 0, 0, 0], ["Se", "8c", 0.3917, 0.3917, 0.3917]], "relaxed_in": "BEEF-vdW", "starting_structure": "a measured one from the Crystallography Open Database", "before_relaxation": {"space_group": "Pa-3", "cell": {"a": 6.417}, "sites": [["Mn", "4a", 0, 0, 0], ["Se", "8c", 0.393, 0.393, 0.393]]}}, "measured": ["Measured at an unlisted temperature: a = 6.417 Å (Elliott, Journal of the American Chemical Society, 1937; COD 1010097). Cells that old were often given in kX units, and so may be 0.2% too short. The relaxed volume is 2.6% larger. In the measured cell, the relaxed fractional coordinates put every atom within 0.02 Å of its measured place."], "notes_on_the_results": {"notes": ["Relaxed MnSe₂: space group Pa-3, 12 atoms in the primitive cell, 22.60 Å³ per atom, 5.21 g/cm³", "Neighbours: Mn has 6 Se at 2.72 Å [MnSe₆ octahedron, angles 86 to 94°]. Se has 1 Se at 2.43 Å and 3 Mn at 2.72 Å.", "DFT ends in this structure both from the starting structure and from a learned potential's guess.", "Formation energy: −0.391 eV per atom, from α-Mn (space group I-43m, taken as ferrimagnetic, unlike the real metal) and trigonal Se (space group P3_121).", "Magnetism: antiferromagnetic, with no net moment. Spins are opposed in 2/3 of the Mn–Mn pairs at 4.58 Å and in 1/3 at 6.47 Å. The moments within atomic spheres, whose radii are about 0.4 of each atom's shortest bond and so grow with it, are Mn ±4.24 μB.", "This is the lowest state found from 18 collinear starts. On one structure close to the final one, rougher runs with fewer k-points give the states these energies in meV per Mn, by the share of Mn–Mn pairs that are opposed: this order (2/3 at 4.58 Å and 1/3 at 6.47 Å), −139; 2/3 at 4.58 Å and none at 6.47 Å, −134; half at 4.58 Å and all at 6.47 Å, −119; 1/3 at 4.58 Å and 1/3 at 6.47 Å, −85; parallel, 0. With each relaxed and with the full k-points, this state lies 133 meV per Mn below parallel spins. In the list, the states at −134, −85 and 0 are metals.", "This order shifts atoms by up to 0.02 Å, which is averaged out in the structure above. Before that averaging, Mn has 6 Se (2 at 2.70, 3 at 2.73 and 1 at 2.74 Å).", "Band gap (BEEF-vdW): 0.44 eV, indirect. The least direct gap is 0.67 eV. That is in the zone of the magnetic cell, which is twice as large as the crystal's primitive cell and folds its bands."]}, "run_times": {"this_calculation": ["VASP, BEEF-vdW single point, 24 runs (12 atoms): from 31 s (108 k-points, light settings) to 6.5 min (256 k-points, spin-polarised) on 16 vCPUs, summing to 63 min.", "VASP, BEEF-vdW single point, 19 runs (24 atoms, spin-polarised): from 3.4 min (54 k-points, light settings) to 1.7 h (64 k-points, light settings) on 32 vCPUs, summing to 4.4 h.", "The learned potential PET-OMat, finite-difference Hessian to precondition DFT's relaxation, 14 runs: from 7 s (12 atoms) to 11 s (24 atoms) on 4 vCPUs, summing to 2.1 min.", "VASP, BEEF-vdW relaxation, 11 runs (12 atoms, spin-polarised): from 2.7 min (32 k-points, 4 steps) to 81 min (5×5×5 k-mesh, 19 steps) on 16 vCPUs, summing to 2.7 h.", "VASP, BEEF-vdW relaxation, 3 runs (24 atoms, spin-polarised): from 8.1 min (18 k-points, 3 steps) to 57 min (48 k-points, 14 steps) on 32 vCPUs, summing to 74 min.", "VASP, BEEF-vdW single point with band energies (24 atoms, 128 k-points, bands at 126 k-points, spin-polarised): 50 min on 32 vCPUs (AMD EPYC).", "Together these used 267 vCPU-hours."]}}